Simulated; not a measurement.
{"material": "AgMg(110) on Ti-ended Ti₅Si₃(10−11) (Mn₅Si₃ structure)", "family": "metal films on silicides and a germanide", "design": {"metal": "AgMg(110)", "substrate": "Ti5Si3(10-11):Ti"}, "interface": "AgMg(110) on Ti-ended Ti₅Si₃(10−11) (Mn₅Si₃ structure)", "metal_structure": "caesium chloride", "model": "A clean film on a clean face, at 0 K. It is strained to a common cell with at least six of its atoms to a layer, and never to a smaller one or a multiple of that, even where the two lattices match, so it usually meets the face at many different sites. The work of adhesion is the work to part them, or twice the metal's surface energy if that is less. The contact angle follows from it by the Young–Dupré equation.", "method": "r²SCAN+rVV10 with PAW at 450 eV, in the DFT code. The learned potential PET-MAD searched for the face's reconstruction and the film's placing, and DFT relaxed the lowest that it found, with the ceramic's lower half held and the film's outer layers rigid. There is no dipole correction. Each material's crystal and surface energy, and an insulator's band edges, were calculated once beforehand, and aren't among this design's timed runs.", "check_against_measurements": {"summary": "No measurement of wetting was found for these crystals, so the values are unchecked. On insulating oxides and halides, the same method's changes were 0.73 J/m² off, against 0.84 for predicting none.", "properties": {}}, "warnings": ["This face's ending names its highest atoms, or an ionic crystal's highest cation, which needn't make up its whole outer plane.", "To fit the cell, the film is strained by over 7% in one direction, far more than a thick film would hold. The work to part is that strained film's, while the metal's surface energy, which sets the contact angle and caps the work of adhesion, is the unstrained one.", "The film is perfectly ordered, and none of its elements is let gather at a face. Its contact angle is only formal."], "caution": "Some of these results are doubtful; see the notes after them.", "work_of_adhesion_J_per_m2": 2.18, "work_to_part_J_per_m2": 2.32, "work_to_part_before_sides_relax_J_per_m2": 2.72, "work_to_part_by_PET_MAD_J_per_m2": 2.07, "given_back_as_sides_relax_J_per_m2": {"film": 0.32, "ceramic": 0.08}, "contact_angle_degrees": 0, "metal_surface_energy_J_per_m2": 1.09, "ceramic_surface_energy_mean_of_both_faces_J_per_m2": 2.6, "first_layer_above_highest_ceramic_atom_angstrom": 1.87, "first_layer_to_nearest_ceramic_atom": {"Ag–Ti": {"least_angstrom": 2.64, "mean_angstrom": 2.81, "film_atoms": 8, "film_atoms_near_the_least": 7, "near_means_within_angstrom": 0.35}, "Ag–Si": {"least_angstrom": 2.55, "mean_angstrom": 3.29, "film_atoms": 8, "film_atoms_near_the_least": 4, "near_means_within_angstrom": 0.35}, "Mg–Ti": {"least_angstrom": 2.89, "mean_angstrom": 3.0, "film_atoms": 8, "film_atoms_near_the_least": 8, "near_means_within_angstrom": 0.35}, "Mg–Si": {"least_angstrom": 2.69, "mean_angstrom": 3.3, "film_atoms": 8, "film_atoms_near_the_least": 5, "near_means_within_angstrom": 0.35}}, "in_the_top_angstrom_of_a_cell_of_the_bare_face": "5 Ti and 2 Si", "area_angstrom2": 122.1, "film_principal_strains": [0.0701, -0.0672], "angle_as_laid_between_film_shortest_in_plane_bond_and_face_shortest_repeat_degrees": 31.1, "k_mesh": [3, 2, 1], "crystals": ["Ti₅Si₃ is indexed in P63/mcm, with a = 7.432 Å, c = 5.100 Å, as DFT relaxed it. It started from the Crystallography Open Database's entry 1541130, which PET-MAD relaxed first.", "AgMg is indexed in Pm-3m, with a = 3.288 Å, as DFT relaxed it. It started from the Crystallography Open Database's entry 1509456, which PET-MAD relaxed first."], "structure_relaxed_by_PET_MAD": {"cell_angstrom": [[5.95, 6.771, 0.0], [-12.077, 6.771, 0.0], [0.0, 0.0, 31.171]], "elements": ["Ti", "Ti", "Ti", "Ti", "Si", "Si", "Ti", "Ti", "Ti", "Ti", "Si", "Si", "Ti", "Ti", "Si", "Si", "Ti", "Ti", "Ti", "Ti", "Si", "Si", "Ti", "Ti", "Ti", "Ti", "Si", "Si", "Ti", "Ti", "Si", "Si", "Ti", "Ti", "Ti", "Ti", "Si", "Si", "Ti", "Ti", "Ti", "Ti", "Si", "Si", "Ti", "Ti", "Si", "Si", "Ti", "Ti", "Ti", "Ti", "Si", "Si", "Ti", "Ti", "Ti", "Ti", "Si", "Si", "Ti", "Ti", "Si", "Si", "Ti", "Ti", "Ti", "Ti", "Si", "Si", "Ti", "Ti", "Ti", "Ti", "Si", "Si", "Ti", "Ti", "Si", "Si", "Ti", "Ti", "Ti", "Ti", "Si", "Si", "Ti", "Ti", "Ti", "Ti", "Si", "Si", "Ti", "Ti", "Si", "Si", "Mg", "Mg", "Mg", "Mg", "Mg", "Mg", "Mg", "Mg", "Ag", "Ag", "Ag", "Ag", "Ag", "Ag", "Ag", "Ag", "Mg", "Mg", "Mg", "Mg", "Mg", "Mg", "Mg", "Mg", "Ag", "Ag", "Ag", "Ag", "Ag", "Ag", "Ag", "Ag", "Mg", "Mg", "Mg", "Mg", "Mg", "Mg", "Mg", "Mg", "Ag", "Ag", "Ag", "Ag", "Ag", "Ag", "Ag", "Ag", "Mg", "Mg", "Mg", "Mg", "Mg", "Mg", "Mg", "Mg", "Ag", "Ag", "Ag", "Ag", "Ag", "Ag", "Ag", "Ag"], "positions_angstrom": [[-6.584, 4.021, 16.625], [2.382, 4.21, 16.593], [-1.878, 3.984, 16.277], [-4.965, 10.836, 16.519], [-6.839, 6.606, 16.36], [2.072, 6.672, 16.197], [-4.258, 6.142, 16.252], [4.685, 6.345, 16.379], [-2.876, 8.888, 15.759], [0.302, 2.164, 15.88], [-10.778, 6.509, 15.843], [-1.768, 6.456, 15.701], [0.144, 8.281, 15.639], [-8.793, 8.314, 15.826], [-4.355, 3.667, 15.368], [-7.387, 10.527, 15.531], [-8.756, 5.217, 14.859], [0.263, 5.212, 14.787], [-2.721, 1.807, 14.714], [-5.775, 8.55, 14.907], [-1.221, 10.065, 14.216], [1.892, 3.299, 14.246], [-5.76, 5.527, 14.199], [3.301, 5.565, 14.202], [-2.765, 4.84, 13.774], [-5.787, 11.63, 13.859], [-0.698, 0.518, 13.933], [-3.836, 7.265, 13.87], [-1.24, 7.601, 13.475], [-10.211, 7.6, 13.556], [1.337, 7.18, 13.438], [-7.662, 7.196, 13.512], [-3.556, 9.618, 12.866], [-0.454, 2.862, 12.886], [-4.962, 2.856, 12.814], [-7.973, 9.649, 12.889], [-3.85, 12.104, 12.277], [-0.78, 5.329, 12.249], [-7.22, 4.93, 12.172], [1.815, 4.914, 12.168], [3.293, 7.609, 11.847], [-5.746, 7.618, 11.85], [-4.647, 5.192, 11.826], [4.397, 5.19, 11.846], [-2.719, 6.936, 11.502], [-11.715, 6.947, 11.525], [-1.335, 9.173, 11.413], [1.755, 2.397, 11.445], [-2.664, 3.892, 10.842], [-5.728, 10.663, 10.842], [0.312, 7.279, 10.842], [-8.702, 7.279, 10.842], [-1.046, 1.991, 10.234], [-4.109, 8.762, 10.234], [-2.729, 11.002, 10.189], [0.335, 4.232, 10.189], [-5.611, 3.558, 9.853], [-8.675, 10.329, 9.853], [-6.757, 5.976, 9.799], [2.257, 5.976, 9.799], [-4.151, 6.239, 9.484], [4.862, 6.239, 9.484], [-4.619, 12.629, 9.426], [-1.555, 5.858, 9.426], [2.596, 8.317, 8.8], [-6.418, 8.317, 8.8], [-1.872, 8.34, 8.846], [1.192, 1.57, 8.846], [-3.726, 3.977, 8.15], [-6.789, 10.748, 8.15], [-4.187, 10.36, 8.166], [-1.124, 3.589, 8.166], [-8.678, 6.296, 7.784], [0.336, 6.296, 7.784], [-1.553, 10.703, 7.892], [1.511, 3.932, 7.892], [-5.612, 5.69, 7.456], [3.402, 5.69, 7.456], [-1.098, 1.095, 7.441], [-4.162, 7.866, 7.441], [0.352, 9.311, 6.953], [-8.661, 9.311, 6.953], [-5.584, 12.683, 6.923], [-2.52, 5.912, 6.923], [1.961, 7.46, 6.247], [-7.053, 7.46, 6.247], [-2.552, 2.793, 6.05], [-5.615, 9.564, 6.05], [-2.42, 9.091, 6.084], [0.644, 2.32, 6.084], [-3.617, 11.328, 5.814], [-0.553, 4.557, 5.814], [-7.057, 4.899, 5.5], [1.957, 4.899, 5.5], [-4.392, 4.437, 5.65], [-7.456, 11.208, 5.65], [6.804, 7.021, 18.544], [10.485, 10.861, 18.533], [4.774, 9.2, 18.691], [6.004, 12.351, 17.926], [2.628, 11.408, 18.8], [-0.167, 8.719, 18.831], [0.737, 15.022, 18.246], [-2.781, 12.375, 17.986], [7.5, 9.752, 18.789], [2.727, 6.292, 18.711], [3.63, 13.822, 18.123], [2.252, 8.927, 17.525], [3.241, 16.494, 18.376], [0.039, 12.282, 18.788], [1.007, 17.796, 19.235], [-2.164, 14.928, 18.651], [8.743, 8.792, 21.094], [5.681, 5.518, 21.112], [6.37, 11.163, 20.964], [3.438, 7.839, 21.05], [4.215, 13.666, 20.911], [1.074, 10.243, 21.11], [2.067, 16.087, 21.06], [-1.078, 13.456, 20.961], [6.092, 8.336, 21.057], [9.012, 11.632, 21.068], [3.74, 10.698, 21.19], [6.852, 13.927, 20.895], [1.598, 13.152, 20.989], [-1.53, 10.741, 20.679], [-0.689, 16.232, 20.899], [-3.681, 12.75, 20.992], [7.199, 6.995, 23.346], [10.174, 10.38, 23.346], [4.923, 9.534, 23.346], [7.898, 12.919, 23.346], [2.648, 12.073, 23.346], [-0.327, 8.687, 23.346], [0.372, 14.612, 23.346], [-2.603, 11.226, 23.346], [7.548, 9.957, 23.346], [4.573, 6.572, 23.346], [5.273, 12.496, 23.346], [2.298, 9.111, 23.346], [2.997, 15.035, 23.346], [0.022, 11.65, 23.346], [0.722, 17.574, 23.346], [-2.253, 14.189, 23.346], [8.686, 8.688, 25.671], [5.711, 5.302, 25.671], [6.41, 11.226, 25.671], [3.436, 7.841, 25.671], [4.135, 13.766, 25.671], [1.16, 10.38, 25.671], [1.859, 16.305, 25.671], [-1.116, 12.919, 25.671], [6.061, 8.264, 25.671], [9.036, 11.65, 25.671], [3.785, 10.803, 25.671], [6.76, 14.189, 25.671], [1.51, 13.342, 25.671], [-1.465, 9.957, 25.671], [-0.766, 15.882, 25.671], [-3.741, 12.496, 25.671]]}, "structure_relaxed_by_DFT": {"cell_angstrom": [[5.95, 6.771, 0.0], [-12.077, 6.771, 0.0], [0.0, 0.0, 31.171]], "elements": ["Ti", "Ti", "Ti", "Ti", "Si", "Si", "Ti", "Ti", "Ti", "Ti", "Si", "Si", "Ti", "Ti", "Si", "Si", "Ti", "Ti", "Ti", "Ti", "Si", "Si", "Ti", "Ti", "Ti", "Ti", "Si", "Si", "Ti", "Ti", "Si", "Si", "Ti", "Ti", "Ti", "Ti", "Si", "Si", "Ti", "Ti", "Ti", "Ti", "Si", "Si", "Ti", "Ti", "Si", "Si", "Ti", "Ti", "Ti", "Ti", "Si", "Si", "Ti", "Ti", "Ti", "Ti", "Si", "Si", "Ti", "Ti", "Si", "Si", "Ti", "Ti", "Ti", "Ti", "Si", "Si", "Ti", "Ti", "Ti", "Ti", "Si", "Si", "Ti", "Ti", "Si", "Si", "Ti", "Ti", "Ti", "Ti", "Si", "Si", "Ti", "Ti", "Ti", "Ti", "Si", "Si", "Ti", "Ti", "Si", "Si", "Mg", "Mg", "Mg", "Mg", "Mg", "Mg", "Mg", "Mg", "Ag", "Ag", "Ag", "Ag", "Ag", "Ag", "Ag", "Ag", "Mg", "Mg", "Mg", "Mg", "Mg", "Mg", "Mg", "Mg", "Ag", "Ag", "Ag", "Ag", "Ag", "Ag", "Ag", "Ag", "Mg", "Mg", "Mg", "Mg", "Mg", "Mg", "Mg", "Mg", "Ag", "Ag", "Ag", "Ag", "Ag", "Ag", "Ag", "Ag", "Mg", "Mg", "Mg", "Mg", "Mg", "Mg", "Mg", "Mg", "Ag", "Ag", "Ag", "Ag", "Ag", "Ag", "Ag", "Ag"], "positions_angstrom": [[-6.568, 4.013, 16.578], [2.355, 4.164, 16.524], [-1.848, 3.956, 16.221], [-4.949, 10.786, 16.464], [-6.871, 6.614, 16.36], [2.046, 6.64, 16.158], [-4.285, 6.174, 16.221], [4.673, 6.339, 16.363], [-2.878, 8.849, 15.749], [0.311, 2.119, 15.866], [-10.802, 6.475, 15.811], [-1.776, 6.448, 15.727], [0.148, 8.28, 15.606], [-8.823, 8.309, 15.808], [-4.33, 3.67, 15.406], [-7.388, 10.501, 15.524], [-8.775, 5.21, 14.828], [0.235, 5.208, 14.759], [-2.728, 1.799, 14.676], [-5.798, 8.53, 14.885], [-1.258, 10.058, 14.197], [1.843, 3.288, 14.201], [-5.772, 5.513, 14.198], [3.304, 5.546, 14.181], [-2.777, 4.841, 13.757], [-5.815, 11.623, 13.816], [-0.694, 0.514, 13.943], [-3.842, 7.261, 13.86], [-1.244, 7.588, 13.473], [-10.219, 7.58, 13.533], [1.331, 7.171, 13.432], [-7.675, 7.192, 13.499], [-3.562, 9.615, 12.854], [-0.477, 2.856, 12.87], [-4.973, 2.854, 12.836], [-7.998, 9.645, 12.878], [-3.857, 12.095, 12.27], [-0.791, 5.326, 12.241], [-7.227, 4.924, 12.167], [1.802, 4.911, 12.157], [3.302, 7.605, 11.858], [-5.734, 7.615, 11.862], [-4.65, 5.179, 11.825], [4.388, 5.175, 11.834], [-2.728, 6.936, 11.494], [-11.73, 6.936, 11.52], [-1.326, 9.169, 11.419], [1.758, 2.391, 11.447], [-2.664, 3.892, 10.842], [-5.728, 10.663, 10.842], [0.312, 7.279, 10.842], [-8.702, 7.279, 10.842], [-1.046, 1.991, 10.234], [-4.109, 8.762, 10.234], [-2.729, 11.002, 10.189], [0.335, 4.232, 10.189], [-5.611, 3.558, 9.853], [-8.675, 10.329, 9.853], [-6.757, 5.976, 9.799], [2.257, 5.976, 9.799], [-4.151, 6.239, 9.484], [4.862, 6.239, 9.484], [-4.619, 12.629, 9.426], [-1.555, 5.858, 9.426], [2.596, 8.317, 8.8], [-6.418, 8.317, 8.8], [-1.872, 8.34, 8.846], [1.192, 1.57, 8.846], [-3.726, 3.977, 8.15], [-6.789, 10.748, 8.15], [-4.187, 10.36, 8.166], [-1.124, 3.589, 8.166], [-8.678, 6.296, 7.784], [0.336, 6.296, 7.784], [-1.553, 10.703, 7.892], [1.511, 3.932, 7.892], [-5.612, 5.69, 7.456], [3.402, 5.69, 7.456], [-1.098, 1.095, 7.441], [-4.162, 7.866, 7.441], [0.352, 9.311, 6.953], [-8.661, 9.311, 6.953], [-5.584, 12.683, 6.923], [-2.52, 5.912, 6.923], [1.961, 7.46, 6.247], [-7.053, 7.46, 6.247], [-2.552, 2.793, 6.05], [-5.615, 9.564, 6.05], [-2.42, 9.091, 6.084], [0.644, 2.32, 6.084], [-3.617, 11.328, 5.814], [-0.553, 4.557, 5.814], [-7.057, 4.899, 5.5], [1.957, 4.899, 5.5], [-4.392, 4.437, 5.65], [-7.456, 11.208, 5.65], [6.837, 7.044, 18.512], [10.428, 10.759, 18.478], [4.794, 9.204, 18.654], [5.975, 12.32, 17.918], [2.578, 11.352, 18.711], [-0.163, 8.72, 18.774], [0.747, 14.989, 18.27], [-2.816, 12.309, 17.933], [7.54, 9.747, 18.749], [2.722, 6.227, 18.685], [3.566, 13.795, 18.139], [2.295, 8.854, 17.492], [3.247, 16.486, 18.367], [0.001, 12.216, 18.774], [0.937, 17.783, 19.15], [-2.172, 14.819, 18.64], [8.74, 8.732, 21.048], [5.639, 5.528, 21.026], [6.373, 11.172, 20.906], [3.43, 7.855, 20.966], [4.212, 13.742, 20.881], [1.094, 10.26, 21.053], [2.039, 16.126, 21.026], [-1.08, 13.374, 20.96], [6.091, 8.34, 21.023], [8.996, 11.567, 21.024], [3.751, 10.756, 21.137], [6.848, 13.938, 20.858], [1.615, 13.197, 20.894], [-1.505, 10.64, 20.712], [-0.693, 16.183, 20.868], [-3.685, 12.645, 20.956], [7.203, 7.011, 23.277], [10.178, 10.397, 23.277], [4.928, 9.55, 23.277], [7.903, 12.936, 23.277], [2.652, 12.089, 23.277], [-0.323, 8.704, 23.277], [0.376, 14.628, 23.277], [-2.598, 11.243, 23.277], [7.553, 9.973, 23.278], [4.578, 6.588, 23.278], [5.277, 12.512, 23.278], [2.302, 9.127, 23.278], [3.002, 15.052, 23.278], [0.027, 11.666, 23.278], [0.726, 17.591, 23.278], [-2.249, 14.205, 23.278], [8.691, 8.704, 25.602], [5.716, 5.318, 25.602], [6.415, 11.243, 25.602], [3.44, 7.858, 25.602], [4.14, 13.782, 25.602], [1.165, 10.397, 25.602], [1.864, 16.321, 25.602], [-1.111, 12.936, 25.602], [6.066, 8.281, 25.602], [9.04, 11.666, 25.602], [3.79, 10.82, 25.602], [6.765, 14.205, 25.602], [1.514, 13.359, 25.602], [-1.461, 9.973, 25.602], [-0.761, 15.898, 25.602], [-3.736, 12.512, 25.602]]}, "work_of_adhesion_is_capped": "The calculated work to part is larger than the metal's own work of cohesion, so the work of adhesion is the latter. The work to part is the interface's, and a margin of under about 0.1 J/m² doesn't settle which would break first.", "notes_on_the_results": {"warnings": ["The first layer's atoms have moved sideways against one another by 1.0 Å in rms, so that layer has turned or rearranged under the rest of the film, and the results are for that structure. In PET-MAD this placing takes 2.07 J/m² to part, against a median of 2.01 for all 16.", "The first layer has been pulled out of shape. For 1 of its 8 Ag, the nearest atom of the film's other layers is 3.79 Å away, against 2.88 Å as it was laid. Parting the film just behind that layer wasn't calculated.", "Relaxed from where they part, the two sides would give 2.46 J/m². The work to part is less, since a side lies lower when it's relaxed as it was first made."]}, "run_times": ["search of a film's placings with PET-MAD (160 atoms): 186 s on 16 vCPUs (AMD EPYC).", "r²SCAN+rVV10 relaxation of a slab, 5 runs (64 to 160 atoms): 47 to 633 s each on 16 vCPUs (AMD EPYC)."]}